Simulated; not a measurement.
{"compound": "Rh(thd)3", "formula": "C33H57O6Rh", "g_per_mol": 652.7, "ligands_with_charges_guessed_from_their_bond_lengths": {"thd": "CC(C)(C)C(=O)C=C([O-])C(C)(C)C, bound by 2 O in the start"}, "crystal": "This packing is hypothetical. The start is the measured structure of Sc(thd)3 (at 173 K, Aaron J. Rossini and Robert W. Schurko, 2006, doi:10.1021/ja060477w; COD 4110801), with its Sc replaced by Rh. A real crystal of the compound, if there is one, may pack or join in another way, which would probably make it less volatile. Some of its sites were disordered, and only one of each was kept. As it's used here, it's in C2/c and is made of molecules, with 4 C33H57O6Rh in a primitive cell.", "method": "Plane-wave PAW DFT in VASP 6.6.1, at 520 eV, without spin–orbit coupling. rev-vdW-DF2 relaxed the crystal, with its cell and in its starting symmetry unless a mode at Γ proved clearly unstable, and the free molecule. r²SCAN-D4, r²SCAN+rVV10 and, in all but the dearest crystals, PBE0-D4 are single points on those structures. The compound is taken to stay this crystal and to evaporate whole: melting, other crystal forms, the loss of a ligand and decomposition weren't calculated, so a value doesn't show that it can be sublimed. Each molecule is in a cube that keeps it over 9 Å from its images, with a dipole correction. The crystal's k-mesh is 2×2×1 for its energies, in a primitive cell of 13.3×13.3×22.4 Å, and repeats over at least 10.5 Å for its relaxation. PBE0's exact exchange is cut off at 7 Å in both phases. No larger or smaller molecule was tried in the vapour. Its vibrations weren't calculated, so it has no vapour pressure, and the crystal's stability is untested.", "known_errors": ["In a check against measurements, rev-vdW-DF2 met our marks for enthalpies and temperatures, but missed our mark for changes between like compounds. They're mostly halides, carbonyls, cyclopentadienyls and β-diketonates, with no amide or alkoxide. Some vibrations, single points and gases' shapes were redone after its first scores.", "On 69 measured crystals the enthalpy's mean error was 13% in rev-vdW-DF2, 13% in r²SCAN-D4, 19% in r²SCAN+rVV10 and 11% in PBE0-D4, with biases of +8%, +3%, +17% and +3%. Part of that is the measurements', as two of one compound differ by 13% on average, in the 39 that have several. In rev-vdW-DF2 the change between 92 like pairs was off by 14 kJ/mol (81% of its mean size), with the right sign in 40 of the 53 changes of 10 kJ/mol or more.", "On 29, the kelvins at which a measured pressure is reached were off by 8%, 12%, 8% and 12%, in that order of methods, and the pressures by a mean 1.0, 1.6, 1.0 and 1.7 powers of ten. For the 16 metal-organics, hypothetical packings included, log10 of the calculated pressure over the measured one averaged +1.2, +1.9, +0.1 and +2.4, and 9 M(acac)3's entropies of sublimation were 12 to 20% too high, which r²SCAN+rVV10's high enthalpies offset.", "Hypothetical packings were off by 24% in 25 enthalpies and 15% in 6 temperatures, in rev-vdW-DF2. The worst temperature, ZrBr4's, was off by -44%.", "A second DFT program, our DFT code, repeated 44 early crystals' static energies on the same structures. It differed by a mean 1.5% in r²SCAN+rVV10, but was always lower in rev-vdW-DF2: by 4 to 7% for compounds with carbon, and by up to 18% for halides.", "In small crystals, 680 eV (six tested) or finer grids (five) moved the static energies by 0.6% at most. Another 3 Å on the least vacuum and the mesh's least repeat (eleven) moved them by up to 0.3%, or 2% in SbI3. A larger cell for the vibrations moved six crystals' entropies by up to 1.6%, and their lowest optical modes by up to 7%, but in 39 whose first cell had forces of over 0.04 eV/Å it moved the entropy by up to 6%, and in 17 of those a low mode by 10 to 58%. ", "For a random 30 early molecules of over 35 atoms, a longer search of the gas's shapes, from another seed, gained at most 0.6 kJ/mol (0.3% of the static energy). "], "spin": {"net_unpaired_electrons": "0", "about": "The lowest that was found in r²SCAN, for the molecule relaxed in each of its lower spins. It's held in both phases, with the crystal's molecules parallel.", "others_in_kJ_per_mol_above_it": {"2": 195}}, "sublimation": [{"change": "Rh(thd)3, crystal → Rh(thd)3, gas", "static_energy_kJ_per_mol": {"rev-vdW-DF2": 145.1, "r²SCAN-D4": 124.7, "r²SCAN+rVV10": 149.1, "range": "24.4 kJ/mol, 17% of their mean size"}, "enthalpy_at_298_K_kJ_per_mol_guessed_as_2RT_less": {"rev-vdW-DF2": 140.1, "r²SCAN-D4": 119.7, "r²SCAN+rVV10": 144.1, "range": "24.4 kJ/mol, 18% of their mean size"}}], "parts_of_the_first_static_energy_kJ_per_mol": {"parting_the_rigid_molecules_in_rev-vdW-DF2": 162.1, "their_relaxing_in_the_gas_in_rev-vdW-DF2": -17.0, "the_D4_term_of_r²SCAN-D4": 107.4}, "in_rev-vdW-DF2": {"mean_bonds_Å": {"relaxed_crystal": {"Rh–O": 2.003}, "gas": {"Rh–O": 1.995}}, "crystal": {"density_g_per_cm3": 1.205, "short_contacts_between_molecules_Å": {"C···H": 2.67, "H···H": 2.15, "C···C": 3.41}, "space_group": "C2/c", "hall_symbol": "-C 2yc", "cell_Å_and_degrees": [19.994, 17.426, 22.683, 90.0, 114.421, 90.0], "fractional_sites": "Rh 0.5000 0.5396 0.2500; Rh 0.5000 0.0360 0.2500; O 0.4401 0.6172 0.2736; O 0.5791 0.5337 0.3402; O 0.9422 0.9629 0.2744; O 0.4273 0.0303 0.2892; O 0.5648 0.1127 0.3152; O 0.4384 0.9593 0.1854; C 0.5059 0.5947 0.3877; C 0.0000 0.8541 0.2500; C 0.4475 0.6237 0.3325; C 0.5679 0.5553 0.3897; C 0.9483 0.8901 0.2680; C 0.3390 0.7129 0.2815; C 0.8342 0.0963 0.3449; C 0.4068 0.7131 0.4017; C 0.7041 0.5528 0.4547; C 0.6246 0.4426 0.4575; C 0.6229 0.5662 0.5136; C 0.8947 0.8662 0.3482; C 0.8991 0.7568 0.2785; C 0.8150 0.8684 0.2285; C 0.3830 0.6630 0.3406; C 0.6294 0.5307 0.4544; C 0.8903 0.8438 0.2810; C 0.5063 0.0926 0.3875; C 0.5000 0.8503 0.2500; C 0.4425 0.0532 0.3473; C 0.5625 0.1198 0.3709; C 0.4466 0.8864 0.1952; C 0.8089 0.5629 0.3213; C 0.8971 0.5610 0.4378; C 0.3793 0.9423 0.3700; C 0.1042 0.7492 0.4202; C 0.6498 0.1323 0.4898; C 0.6939 0.1601 0.4040; C 0.3135 0.8585 0.1383; C 0.4027 0.7533 0.1456; C 0.3921 0.8673 0.0759; C 0.8828 0.5308 0.3703; C 0.6274 0.1648 0.4212; C 0.3895 0.8400 0.1394; H 0.5038 0.6066 0.4338; H 0.0000 0.7918 0.2500; H 0.3722 0.7619 0.2781; H 0.2902 0.7355 0.2865; H 0.3210 0.6799 0.2362; H 0.7824 0.1190 0.3439; H 0.8623 0.0635 0.3900; H 0.8212 0.0568 0.3038; H 0.4461 0.7578 0.4022; H 0.4319 0.6795 0.4468; H 0.3581 0.7420 0.4025; H 0.7488 0.5323 0.4997; H 0.7095 0.6156 0.4523; H 0.7105 0.5272 0.4130; H 0.6684 0.4209 0.5026; H 0.6306 0.4162 0.4159; H 0.0711 0.9248 0.4564; H 0.6703 0.5485 0.5578; H 0.5729 0.5470 0.5186; H 0.6226 0.6295 0.5118; H 0.8512 0.8362 0.3572; H 0.9482 0.8495 0.3866; H 0.8877 0.9284 0.3515; H 0.8543 0.7283 0.2864; H 0.9512 0.7365 0.3165; H 0.8965 0.7367 0.2315; H 0.7705 0.8415 0.2380; H 0.8091 0.8506 0.1799; H 0.8085 0.9311 0.2284; H 0.0122 0.6053 0.4363; H 0.5000 0.7880 0.2500; H 0.7977 0.5432 0.2721; H 0.8095 0.6262 0.3214; H 0.7639 0.5440 0.3339; H 0.9012 0.6242 0.4401; H 0.9476 0.5369 0.4757; H 0.8510 0.5446 0.4497; H 0.3348 0.9232 0.3831; H 0.4315 0.9178 0.4051; H 0.3690 0.9197 0.3217; H 0.0570 0.7544 0.4333; H 0.0889 0.7755 0.3722; H 0.1502 0.7823 0.4558; H 0.6609 0.0702 0.4914; H 0.1077 0.6419 0.5084; H 0.7005 0.1610 0.5234; H 0.7105 0.0999 0.4031; H 0.7406 0.1914 0.4405; H 0.6819 0.1849 0.3561; H 0.3026 0.9206 0.1329; H 0.2703 0.8284 0.0975; H 0.3101 0.8397 0.1834; H 0.4563 0.7384 0.1458; H 0.3603 0.7247 0.1033; H 0.4001 0.7285 0.1892; H 0.3832 0.9295 0.0695; H 0.3495 0.8376 0.0344; H 0.4460 0.8541 0.0756"}, "gas": {"Rh(thd)3": {"search": "The learned potential OrbMol-v2 relaxed 32 shaken starts, with any groups turned, and no other isomer tried. DFT relaxed the shape that it has in the crystal's start, and the potential's lowest. They ended within 0.3 kJ/mol.", "ligand_atoms_at_bonding_distance": "Rh has 6 O", "dipole_D": 0.01, "structure_Å": "Rh 0.000 0.000 0.000; O -1.111 1.310 -1.015; O -1.479 -1.300 0.320; O -0.537 0.920 1.686; O 1.578 1.166 -0.361; O 0.372 -0.920 -1.731; O 1.178 -1.176 1.099; C -3.121 0.012 -0.837; C 1.254 2.513 1.597; C 1.867 -2.525 -0.761; C -2.367 1.131 -1.229; C -2.672 -1.112 -0.121; C 0.099 1.936 2.153; C 1.926 2.122 0.426; C 1.149 -1.941 -1.819; C 1.865 -2.137 0.590; C -2.817 3.570 -1.124; C -2.243 2.473 -3.320; C -4.496 2.114 -2.282; C -3.620 -2.451 1.749; C -3.027 -3.548 -0.442; C -5.050 -2.077 -0.277; C -1.982 2.921 3.080; C 0.207 3.689 4.030; C -0.584 1.352 4.472; C 2.941 3.370 -1.472; C 4.330 1.785 -0.089; C 3.630 3.998 0.855; C -0.197 -2.913 -3.664; C 2.168 -3.698 -3.394; C 1.721 -1.356 -4.168; C 1.786 -3.388 2.739; C 3.693 -1.816 2.239; C 3.542 -4.026 1.067; C -3.005 2.307 -1.990; C -3.613 -2.282 0.216; C -0.543 2.492 3.436; C 3.203 2.837 -0.049; C 1.230 -2.495 -3.252; C 2.729 -2.860 1.639; H -4.168 0.016 -1.117; H 1.675 3.357 2.133; H 2.493 -3.373 -1.016; H -3.349 3.470 -0.164; H -3.221 4.449 -1.652; H -1.752 3.741 -0.913; H -2.642 3.338 -3.874; H -2.358 1.577 -3.952; H -1.171 2.630 -3.137; H -5.087 2.016 -1.358; H -4.680 1.229 -2.911; H -4.874 2.993 -2.826; H -4.249 -3.312 2.027; H -4.029 -1.553 2.240; H -2.602 -2.616 2.126; H -3.647 -4.423 -0.189; H -2.000 -3.727 -0.093; H -3.007 -3.446 -1.539; H -5.655 -2.953 0.004; H -5.098 -1.977 -1.372; H -5.517 -1.190 0.179; H -1.976 3.733 2.334; H -2.497 3.286 3.982; H -2.548 2.075 2.665; H 0.240 4.541 3.333; H -0.314 4.025 4.941; H 1.238 3.427 4.314; H -1.082 1.699 5.391; H 0.434 1.024 4.735; H -1.132 0.486 4.076; H 3.851 3.849 -1.865; H 2.132 4.119 -1.467; H 2.648 2.553 -2.145; H 5.258 2.245 -0.468; H 4.056 0.947 -0.745; H 4.530 1.386 0.919; H 4.545 4.455 0.448; H 3.853 3.661 1.880; H 2.860 4.784 0.904; H -0.195 -3.276 -4.704; H -0.570 -3.723 -3.017; H -0.888 -2.062 -3.586; H 2.170 -4.032 -4.443; H 1.842 -4.549 -2.775; H 3.205 -3.444 -3.123; H 1.747 -1.702 -5.213; H 2.737 -1.037 -3.885; H 1.054 -0.485 -4.097; H 2.375 -3.873 3.534; H 1.083 -4.131 2.329; H 1.202 -2.567 3.177; H 4.303 -2.281 3.030; H 3.133 -0.974 2.671; H 4.373 -1.420 1.467; H 4.128 -4.488 1.877; H 4.250 -3.692 0.292; H 2.894 -4.806 0.638"}}}, "doubts": ["Some of these results are doubtful; see the notes after them."], "notes_on_the_results": {"doubts": ["The crystal has no energy in PBE0-D4, whose run failed."]}, "run_times": ["r²SCAN single point on a molecule, to choose its spin, in VASP, 4 runs (97 atoms): 103 to 246 s each on 32 vCPUs (AMD EPYC).", "rev-vdW-DF2 relaxation of a molecule in VASP, 3 runs (97 atoms): 1,758 to 8,506 s each on 32 vCPUs (AMD EPYC, Intel Xeon).", "rev-vdW-DF2 relaxation of a crystal and its cell in VASP, 2 runs (388 atoms): 3,723 to 12,649 s each on 32 vCPUs (AMD EPYC).", "single points on a crystal, up to r²SCAN+rVV10, in VASP (388 atoms): 6,024 s on 32 vCPUs (AMD EPYC).", "single points in VASP, with no result as it passed its time limit: 54,004 s on 32 vCPUs (Intel Xeon).", "single points in VASP, with no result as it passed its time limit: 54,004 s on 60 vCPUs (Intel Xeon).", "rev-vdW-DF2 single point on a molecule in its crystal's shape, in VASP, 2 runs (97 atoms): 307 to 455 s each on 32 vCPUs (AMD EPYC).", "a search of a molecule's shapes, with the learned potential OrbMol-v2 (97 atoms): 524 s on 8 vCPUs (AMD EPYC).", "single points on a molecule, up to r²SCAN+rVV10, in VASP (97 atoms): 1,176 s on 32 vCPUs (AMD EPYC).", "single points on a molecule, up to PBE0, in VASP (97 atoms): 891 s on 32 vCPUs (AMD EPYC)."]}